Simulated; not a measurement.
{"title": "Si in place of Al, by its depth in AlN(10-10)", "sort": "surface segregation", "process": "epitaxy on AlN from the vapour, or its doping, pretreatment or contamination", "equation": "Si (deep) + Al (shallow) → Si (shallow) + Al (deep)", "surface": "AlN(10-10): the unreconstructed m-plane. It is clean.", "series": [{"series": "surface segregation, as the crystal changes (dopant: Si; its sublattice: cation sites; face: (10-10); cover: none)", "what_changes": "the crystal", "here": "AlN"}, {"series": "surface segregation, as the dopant changes (its sublattice: cation sites; crystal: AlN; face: (10-10); cover: none)", "what_changes": "the dopant", "here": "Si"}, {"series": "surface segregation, as the face changes (dopant: Si; its sublattice: cation sites; crystal: AlN; cover: none)", "what_changes": "the face", "here": "(10-10)"}], "method": {"slab": "The slab has 10 atomic layers, and was built at the bulk's r²SCAN+rVV10 lattice constants. Its lowest two layers are held, as is the underside's ending of H. The top's reconstruction and cover were chosen, and weren't tested against others. The dopant was relaxed from the lattice's sites, and from those with four neighbours in the lattice also with one bond stretched. No other form, such as an interstitial, was searched for. For this record DFT relaxed all but the 48 held atoms of the slab's 176 (Al₇₉SiN₈₀H₁₆), in a periodic cell of 12.42 by 9.95 Å at 90° (1.23 nm²) that is 25 Å high.", "dft": "Plane-wave PAW DFT in our DFT code, with a cutoff of 510 eV (around which the plane waves fade out), a 2×2 mesh of k-points shifted from Γ by 0.5 and 0.5 of a step, Gaussian smearing of 0.02 eV and a dipole correction. Structures were converged on r²SCAN+rVV10's own forces, to 0.03 eV/Å unless a doubt says otherwise, by our optimiser, in which a learned potential only chooses the next point. Each energy is then a single point with a search for lower electronic states, magnetic ones included. The values in HSE06-D3(BJ), rev-vdW-DF2, RPBE and ωB97M-V are such single points on r²SCAN+rVV10's structures, and not those methods' own minima or saddles. RPBE has no dispersion term, so can put a state that dispersion binds, as it does a large adsorbed molecule, far too high.", "search": "Each slab was relaxed by DFT from the built lattice, with no search for rebuilt forms, so a lower form may exist."}, "known_errors": ["This sort of step missed our check against measurements. Against 6 measured segregation enthalpies on Si(001) and Ge(001), r²SCAN+rVV10 was off by 0.29 eV on average (53% of their mean size), and too low in 4. On the same structures the error was 0.30 eV (53%) in HSE06-D3(BJ), 0.26 eV (47%) in rev-vdW-DF2, 0.28 eV (51%) in RPBE. Of 9 differences over 0.3 eV between those cases, r²SCAN+rVV10 had the right sign in 8, and was off by 0.39 eV (72%) on average. The references are all one laboratory's, from growth that may not have reached equilibrium, and no compound was checked.", "On our structures, mostly of non-metals, VASP's single points repeated 133 of r²SCAN+rVV10's barriers to 0.008 eV on average (1% of their mean size), and 159 reaction energies to 0.012 eV (1%). A finer k-mesh moved such values by under 0.01 eV on average (under 1%), and by 0.17 eV at most.", "Segregation energies can depend more on the k-mesh than that average, where the dopant gives a carrier. A dopant can also give its carrier to the surface's own states, and its energy then needn't have levelled off by the deep reference's layer.", "Energies are electronic ones, extrapolated to no smearing, with no zero-point, thermal or entropy terms and no spin–orbit coupling. They hold for this slab and coverage, and the slab's size wasn't varied for this case."], "doubts": ["Some of these results are doubtful; see the notes after them."], "values": [{"quantity": "segregation energy to the top atomic layer", "definition": "The neutral slab's energy with the Si atom there, less that with it in the sixth atomic layer, so it's negative where the shallower site is favoured. There is one Si atom to 123 Å² of the face, so neither state is the dilute bulk's.", "eV": {"r²SCAN+rVV10": -1.02, "HSE06-D3(BJ)": -1.07, "rev-vdW-DF2": -0.88, "RPBE": -0.97}, "agreement": "The slab's 3 methods with dispersion agree on the sign, and span 0.19 eV, or 19% of r²SCAN+rVV10's value. RPBE, without dispersion, has the same sign as r²SCAN+rVV10."}, {"quantity": "segregation energy to the second atomic layer", "definition": "As for the value before, at this site.", "eV": {"r²SCAN+rVV10": -1.26, "HSE06-D3(BJ)": -1.29, "rev-vdW-DF2": -1.18, "RPBE": -1.21}, "agreement": "The slab's 3 methods with dispersion agree on the sign, and span 0.11 eV, or 9% of r²SCAN+rVV10's value. RPBE, without dispersion, has the same sign as r²SCAN+rVV10."}, {"quantity": "segregation energy to the third atomic layer", "definition": "As for the value before, at this site.", "eV": {"r²SCAN+rVV10": -0.42, "HSE06-D3(BJ)": -0.45, "rev-vdW-DF2": -0.38, "RPBE": -0.43}, "agreement": "The slab's 3 methods with dispersion agree on the sign, and span 0.07 eV, or 17% of r²SCAN+rVV10's value. RPBE, without dispersion, has the same sign as r²SCAN+rVV10."}, {"quantity": "segregation energy to the fourth atomic layer", "definition": "As for the value before, at this site.", "eV": {"r²SCAN+rVV10": -0.42, "HSE06-D3(BJ)": -0.47, "rev-vdW-DF2": -0.39, "RPBE": -0.4}, "agreement": "The slab's 3 methods with dispersion agree on the sign, and span 0.08 eV, or 19% of r²SCAN+rVV10's value. RPBE, without dispersion, has the same sign as r²SCAN+rVV10."}], "states": {"about": "All of these are r²SCAN+rVV10's, unless a key names another method. An atom's number is its place in the cell, and a bonded neighbour is any atom within about 1.3 times the sum of the covalent radii, which at a saddle can be a mere contact. Atoms' moments are Hirshfeld's. A slab's gap and edges are those of the whole thin slab at its k-points, surface states and underside included, so they aren't the material's own. Those points omit Γ, so they can overstate even the slab's gap, and serve only to compare states. The dipole is the whole cell's, and is positive where its positive end is on top.", "each": [{"state": "Si in the top atomic layer", "formula": "Al₇₉SiN₈₀H₁₆", "forms_relaxed_by_dft": 1, "bonded_neighbours_Å": {"Si2": "N6 1.69, N23 1.82, N22 1.82"}, "bader_charges_e": {"Si2": 2.32}, "moments_muB": {"cell": 1.0, "Si2": 0.59}, "gap_eV": {"r²SCAN+rVV10": 1.9, "HSE06-D3(BJ)": 2.43}, "band_edges_from_the_vacuum_eV": {"r²SCAN+rVV10": {"highest_filled": -4.46, "lowest_empty": -2.55}, "HSE06-D3(BJ)": {"highest_filled": -4.75, "lowest_empty": -2.32}}, "dipole_e_Å": 0.85, "positions_Å": "Si2 4.66 2.54 19.10; N6 4.66 4.23 18.97; N22 3.18 1.88 18.27; N23 6.13 1.88 18.27"}, {"state": "Si in the second atomic layer", "formula": "Al₇₉SiN₈₀H₁₆", "forms_relaxed_by_dft": 2, "bonded_neighbours_Å": {"Si18": "N13 1.70, N14 1.70, N22 1.81, N46 1.82"}, "bader_charges_e": {"Si18": 3.17}, "moments_muB": {"cell": 1.0, "Al9": 0.35, "Al10": 0.31}, "gap_eV": {"r²SCAN+rVV10": 0.91, "HSE06-D3(BJ)": 1.27}, "band_edges_from_the_vacuum_eV": {"r²SCAN+rVV10": {"highest_filled": -3.82, "lowest_empty": -2.91}, "HSE06-D3(BJ)": {"highest_filled": -3.85, "lowest_empty": -2.58}}, "dipole_e_Å": 0.76, "positions_Å": "N13 1.65 -0.60 18.94; N14 4.55 -0.60 18.94; Si18 3.10 -0.07 18.23; N22 3.10 1.74 18.22; N46 3.10 -0.57 16.48"}, {"state": "Si in the third atomic layer", "formula": "Al₇₉SiN₈₀H₁₆", "forms_relaxed_by_dft": 2, "bonded_neighbours_Å": {"Si34": "N22 1.75, N38 1.77, N53 1.78, N54 1.78"}, "bader_charges_e": {"Si34": 3.15}, "moments_muB": {"cell": 1.0, "Al1": 0.33, "Al2": 0.32}, "gap_eV": {"r²SCAN+rVV10": 1.21, "HSE06-D3(BJ)": 1.59}, "band_edges_from_the_vacuum_eV": {"r²SCAN+rVV10": {"highest_filled": -3.96, "lowest_empty": -2.75}, "HSE06-D3(BJ)": {"highest_filled": -4.03, "lowest_empty": -2.44}}, "dipole_e_Å": 0.6, "positions_Å": "N22 3.10 1.87 18.04; Si34 3.10 2.49 16.41; N38 3.10 4.25 16.40; N53 1.64 1.90 15.58; N54 4.57 1.90 15.58"}, {"state": "Si in the fourth atomic layer", "formula": "Al₇₉SiN₈₀H₁₆", "forms_relaxed_by_dft": 2, "bonded_neighbours_Å": {"Si50": "N47 1.76, N46 1.76, N54 1.78, N78 1.79"}, "bader_charges_e": {"Si50": 3.15}, "moments_muB": {"cell": 1.0, "Al2": 0.54}, "gap_eV": {"r²SCAN+rVV10": 0.88, "HSE06-D3(BJ)": 1.21}, "band_edges_from_the_vacuum_eV": {"r²SCAN+rVV10": {"highest_filled": -3.59, "lowest_empty": -2.72}, "HSE06-D3(BJ)": {"highest_filled": -3.68, "lowest_empty": -2.47}}, "dipole_e_Å": 0.49, "positions_Å": "N46 3.20 -0.58 16.37; N47 6.11 -0.58 16.37; Si50 4.66 -0.02 15.57; N54 4.66 1.76 15.55; N78 4.66 -0.58 13.86"}, {"state": "Si in the sixth atomic layer", "formula": "Al₇₉SiN₈₀H₁₆", "forms_relaxed_by_dft": 2, "bonded_neighbours_Å": {"Si82": "N77 1.77, N78 1.77, N86 1.78, N110 1.79"}, "bader_charges_e": {"Si82": 3.15}, "moments_muB": {"cell": 1.0, "Al1": 0.35, "Al2": 0.27}, "gap_eV": {"r²SCAN+rVV10": 0.79, "HSE06-D3(BJ)": 1.09}, "band_edges_from_the_vacuum_eV": {"r²SCAN+rVV10": {"highest_filled": -3.61, "lowest_empty": -2.83}, "HSE06-D3(BJ)": {"highest_filled": -3.62, "lowest_empty": -2.53}}, "dipole_e_Å": 0.15, "positions_Å": "N77 1.65 -0.58 13.69; N78 4.56 -0.58 13.69; Si82 3.10 -0.02 12.87; N86 3.10 1.77 12.86; N110 3.10 -0.58 11.18"}]}, "notes_on_the_results": {"doubts": ["In the deep reference the dopant's carrier lies mostly on atoms of the surface. So that is no neutral dopant in the bulk, and each value depends on the reference's depth, through the two charges' attraction."]}, "run_times": ["r²SCAN+rVV10 relaxation in our DFT code, with the learned potential PET-MAD choosing the steps, 9 runs (176 atoms): 339 to 1,148 s each on 16 vCPUs (AMD EPYC, Intel Xeon).", "r²SCAN+rVV10 single point in our DFT code, with a search for lower electronic states, 9 runs (176 atoms): 171 to 539 s each on 16 vCPUs (AMD EPYC, Intel Xeon).", "rev-vdW-DF2 single point in our DFT code, with a search for lower electronic states, 5 runs (176 atoms): 133 to 281 s each on 16 vCPUs (AMD EPYC).", "RPBE single point in our DFT code, with a search for lower electronic states, 5 runs (176 atoms): 180 to 365 s each on 16 vCPUs (AMD EPYC, Intel Xeon).", "HSE06-D3(BJ) single point in our DFT code, with a search for lower electronic states, 5 runs (176 atoms): 21 to 25 s each on one H200.", "ωB97M-V single point in our DFT code, with a search for lower electronic states, 2 runs (176 atoms): 67 to 70 s each on one H200."]}